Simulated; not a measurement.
{"formula": "CsLiSO3·2H2O", "space_group": "Cm", "property": "electronic permittivity and Born charges", "method": {"name": "HSE06 perturbation theory, with the ions held, on the structure from r²SCAN", "program": "dft", "known_error": "In our tests of HSE06 on 19 crystals without moments, the electronic permittivity was typically 2% from the measured one, and at worst 35% too low, but no tested crystal was molecular or hydrogen-bonded."}, "notes": ["The indices and the reflectance, at normal incidence, hold well below the gap and above the vibrations, and the polarisability is by Clausius and Mossotti's relation. A single permittivity is a mean over directions, and the single index and the reflectance follow from the mean electronic permittivity. The principal indices are listed lowest first, and the birefringence is their spread.", "Tensors have x along a and y in the plane of a and b, and a Born tensor is that of the atom at its site's listed position, with a row for each direction of the field. An element's sites are numbered in the structure's order.", "The structure's stability wasn't tested in HSE06.", "The remaining notes are on the crystal's structure and ground state.", "The gap in r²SCAN is typically 20 to 30% too narrow, by our tests."], "values": {"electronic_permittivity": 2.33, "refractive_index": 1.53, "principal_refractive_indices": [1.513, 1.529, 1.535], "birefringence": 0.022, "reflectance_below_the_gap": 0.043, "electronic_polarisability_Å3_per_formula_unit": 11.1, "electronic_permittivity_tensor": [[2.33, 0, -0.02], [0, 2.36, 0], [-0.02, 0, 2.3]], "born_charges_e": [{"site": "Cs", "mean": 1.31, "tensor": [[1.44, 0, 0.06], [0, 1.36, 0], [0.07, 0, 1.12]]}, {"site": "Li", "mean": 1.07, "tensor": [[1.05, 0, 0.11], [0, 1.22, 0], [0.05, 0, 0.93]]}, {"site": "H1", "mean": 0.63, "tensor": [[0.82, 0, -0.59], [0, 0.33, 0], [-0.51, 0, 0.73]]}, {"site": "H2", "mean": 0.6, "tensor": [[0.25, 0, 0.32], [0, 0.38, 0], [0.15, 0, 1.16]]}, {"site": "H3", "mean": 0.62, "tensor": [[0.36, -0.04, -0.13], [-0.01, 0.76, 0.42], [-0.07, 0.32, 0.73]]}, {"site": "S", "mean": 2.15, "tensor": [[2.65, 0, -0.06], [0, 2.68, 0], [-0.19, 0, 1.12]]}, {"site": "O1", "mean": -1.16, "tensor": [[-0.93, 0, 0.16], [0, -1.37, 0], [0.13, 0, -1.19]]}, {"site": "O2", "mean": -1.19, "tensor": [[-1.12, 0, 0.04], [0, -0.96, 0], [0.11, 0, -1.5]]}, {"site": "O3", "mean": -1.58, "tensor": [[-2.34, 0, -0.62], [0, -1.01, 0], [-0.04, 0, -1.38]]}, {"site": "O4", "mean": -1.52, "tensor": [[-1.27, 0.49, 0.41], [0.45, -2.07, -0.84], [0.19, -0.33, -1.23]]}]}, "structure": {"cell": {"a": 11.914, "b": 5.655, "c": 4.766, "beta": 108.67}, "sites": [["Cs", "2a", 0, 0, 0], ["Li", "2a", 0.3216, 0, 0.3788], ["H", "2a", 0.5413, 0, 0.4515], ["H", "2a", 0.5417, 0, 0.7859], ["H", "4b", 0.2363, 0.1347, 0.7816], ["S", "2a", 0.7405, 0, 0.2804], ["O", "2a", 0.2247, 0, 0.6454], ["O", "2a", 0.4903, 0, 0.5781], ["O", "2a", 0.6044, 0, 0.1691], ["O", "4b", 0.2763, 0.2841, 0.1341]], "relaxed_in": "r²SCAN", "starting_structure": "a measured one from the Crystallography Open Database"}, "ground_state": {"method": "r²SCAN", "program": "dft", "energy_above_hull_meV_per_atom": 45, "magnetic_order": "none"}, "run_times": {"this_property": ["HSE06 single point (12 atoms, 16 k-points): 8 s on 16 vCPUs (AMD EPYC).", "HSE06 DFPT permittivity and Born charges with their ground state (12 atoms, 16 k-points, further k-points of its own for the field's response): 24 s on 16 vCPUs (AMD EPYC).", "Together these used 8.5 vCPU-minutes."]}}